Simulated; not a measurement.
{"formula": "Pb6B10O21", "space_group": "P-1", "property": "doping limits", "method": {"name": "r²SCAN supercells of the charged native defects, at one k-point, corrected for their size, and set against HSE06's band edges", "program": "VASP 6.6.1, with our DFT code for the band edges and the permittivity, and pydefect 0.10.1 for the correction", "known_error": "Where two crystals' limits differed by 0.75 eV or more, the one with the lower value had reached the higher measured carrier density in 26 of 26 p-type pairs, mostly against three oxides, and 36 of 47 n-type ones, and in wide gaps the limits can be too hopeful by 0.7 eV or more."}, "notes": ["A limit is the Fermi level at which the first of these native defects costs nothing, and says nothing of whether a dopant dissolves or is shallow.", "The remaining notes are on the crystal's structure and ground state.", "The gap in r²SCAN is typically 20 to 30% too narrow, by our tests.", "With spin–orbit coupling a gap in r²SCAN is usually too narrow, so it needn't be nearer the real one than the gap without."], "caution": "Some of these results are doubtful; see the notes after them.", "structure": {"cell": {"a": 6.848, "b": 7.007, "c": 11.185, "alpha": 82.92, "beta": 78.3, "gamma": 61.16}, "sites": [["Pb", "2i", 0.0344, 0.7608, 0.5898], ["Pb", "2i", 0.241, 0.2638, 0.064], ["Pb", "2i", 0.3438, 0.1433, 0.6986], ["B", "2i", 0.1674, 0.5344, 0.2979], ["B", "2i", 0.2179, 0.869, 0.9451], ["B", "2i", 0.2768, 0.8255, 0.2415], ["B", "2i", 0.4444, 0.5672, 0.796], ["B", "2i", 0.4727, 0.3291, 0.4272], ["O", "1a", 0, 0, 0], ["O", "2i", 0.0312, 0.4816, 0.7112], ["O", "2i", 0.1135, 0.7674, 0.2938], ["O", "2i", 0.2328, 0.0375, 0.2379], ["O", "2i", 0.2455, 0.4286, 0.4179], ["O", "2i", 0.2604, 0.6828, 0.8919], ["O", "2i", 0.3519, 0.4227, 0.2002], ["O", "2i", 0.3717, 0.6641, 0.6739], ["O", "2i", 0.3737, 0.9359, 0.9455], ["O", "2i", 0.4475, 0.7778, 0.471], ["O", "2i", 0.4989, 0.6697, 0.2001]], "relaxed_in": "r²SCAN", "starting_structure": "a measured one from the Crystallography Open Database"}, "values": {"host_band_gap_eV": 4.36, "p_type_limit_above_valence_band_eV": null, "n_type_limit_below_conduction_band_eV": null, "growth_for_these_limits": "the best for each doping"}, "ground_state": {"method": "r²SCAN", "program": "our DFT code", "energy_above_hull_meV_per_atom": 1, "magnetic_order": "none"}, "notes_on_the_results": {"notes": ["The limits are from vacancies of Pb, B and O; interstitial Pb, B and O; the antisites O on B, O on Pb, B on O and Pb on O. Of the sites of B and O, only three each were calculated. Net charges are in brackets, with any spin. With its electrons paired, each is taken at its usual charges, or, if it has none, at growing charges of both signs, up to one that is too great for it, and beyond 4 only as far as its ions' full charges lead. Unpaired electrons are tried where one of those states has a level for them. A listed state needn't be the defect's stable one anywhere in the gap, and at a high charge may include carriers that the host traps beside it. The supercell has 111 atoms, and its images lie 11.9 Å apart. There, at one mean-value k-point, away from Γ, VASP relaxed 143 defect structures with PBEsol, and then, with r²SCAN, each defect's best at each charge that it held. A relaxation stops, often at its first step in the second functional, once it is predicted to gain under 4 meV more in the first or 8 meV in the second, and that gain is counted. One that runs out of steps may have up to 50 meV left. The size correction (after Kumagai and Oba) uses a static permittivity taken as 10.6 to 19.3 by axis. In our DFT code's perturbation theory with r²SCAN a polar vibration is too near zero in frequency to fix the permittivity, and that vibration is taken as real and very soft.", "Aligned by the mean electrostatic potential, HSE06's valence-band top lies 0.52 eV below r²SCAN's, and its conduction-band bottom 0.23 eV above r²SCAN's, whose gap is 3.62 eV with the supercell's settings. These values leave out spin–orbit coupling, which narrows the ground state's gap by 0.22 eV. HSE06 can make a gap this wide too narrow, and both limits too hopeful. In our tests the limits were up to 0.7 eV too hopeful in main-group oxides and nitrides, and the gaps fell shortest in salts, while those of titanates and a tantalate were about right. The chemical potentials are bounded by the crystal's competing phases, calculated in our DFT code with r²SCAN at 0 K, and by O₂ at 1000 K and 1 bar, with free energies from CODATA and the NIST-JANAF tables. Any lower form of its own formula is ignored. These energies put the crystal 1 meV per atom above its competing phases of other formulas, which is within the functional's error, so it is taken as level with them, which narrows the chemical potentials' range or fixes them.", "p-type limit: not settled, since the atoms didn't settle around one form of Pb on O (4+), which might pin first. The structures that did settle put it at 0.63 eV or more, counted from the valence-band top into the gap. With the Fermi level at that value, the O vacancy (2+) costs nothing. This is with chemical potentials, counted from the elements at 0 K, of −1.54 eV for Pb, −4.96 eV for B and −1.10 eV for O, in equilibrium with O₂ gas at 1000 K and 1 bar, solid Pb₂B₂O₅ from the Materials Project and solid PbB₄O₇ from the Materials Project.", "In that growth, with the Fermi level at the valence-band top, the formation energies, in the order in which the donors would pin it, are −1.26 eV for the O vacancy (2+), −0.74 eV for interstitial B (3+), −0.21 eV for interstitial Pb (2+), −0.02 eV for interstitial Pb (3+, spin 1/2), 0.19 eV for interstitial Pb (4+), 0.59 eV for Pb on O (4+), 1.96 eV for Pb on O (3+, spin 1/2), 4.76 eV for B on O (3+), 4.12 eV for Pb on O (2+), 2.18 eV for interstitial Pb (+, spin 1/2), 6.28 eV for B on O (2+, spin 1/2), 4.18 eV for O on B (+, spin 1), 6.93 eV for Pb on O (+, spin 1/2) and 7.95 eV for B on O (+). Where a defect costs more at a greater charge, by these energies it never takes that charge with the Fermi level in the gap. For a lower form of O on B (+, spin 1), O on B (3+), O on Pb (2+), a lower form of B on O (3+) and a lower form of Pb on O (2+) there is only a rough estimate from PBEsol, by which each would pin the Fermi level later. Around the O vacancy (2+), its 2 nearest B (at first 1.44 Å away) move by 0.3 to 0.5 Å outwards.", "n-type limit: not settled, since the atoms didn't settle around one form of the B vacancy (3−) and one form of interstitial O (2−), which might pin first. The structures that did settle put it at 0.95 eV or more, counted from the conduction-band bottom into the gap. With the Fermi level at that value, the Pb vacancy (2−) costs nothing. This is with chemical potentials, counted from the elements at 0 K, of 0.00 eV for Pb, −2.65 eV for B and −2.64 eV for O, in equilibrium with elemental Pb, solid Pb₂B₂O₅ from the Materials Project and solid PbB₄O₇ from the Materials Project.", "In that growth, with the Fermi level at the conduction-band bottom, the formation energies, in the order in which the acceptors would pin it, are −1.89 eV for the Pb vacancy (2−), −2.42 eV for the B vacancy (3−), −2.99 eV for O on Pb (4−), −0.97 eV for interstitial O (2−), −0.92 eV for O on Pb (3−, spin 1/2), 0.28 eV for the B vacancy (2−, spin 1/2), 1.32 eV for O on B (3−), 2.29 eV for Pb on O (4−), 2.39 eV for Pb on O (3−, spin 1/2), 1.62 eV for O on Pb (2−), 2.58 eV for Pb on O (2−), 4.27 eV for B on O (3−), 1.49 eV for interstitial O (−, spin 1/2), 3.36 eV for O on B (2−, spin 1/2), 4.91 eV for B on O (2−, spin 1/2), 3.59 eV for Pb on O (−, spin 1/2), 5.61 eV for O on Pb (−, spin 1/2), 5.91 eV for O on B (−) and 6.17 eV for B on O (−, spin 1). For a lower form of O on B (−) and a lower form of O on B (3−) there is only a rough estimate from PBEsol, by which each would pin the Fermi level later. Around the Pb vacancy (2−), its 4 nearest O (at first 2.30 to 2.75 Å away) move by 0.1 to 0.3 Å outwards.", "O on Pb (4+), O on Pb (3+), B on O (5+), B on O (4+) and the Pb vacancy (−) are left out, since each doesn't hold that charge here, and takes electrons from the valence band or from distant atoms. O on B (5−) and O on B (4−) are left out, since each doesn't hold that charge here, and gives electrons to the conduction band or to distant atoms. Whether a defect holds a charge was tested only in PBEsol or r²SCAN, so a state that is left out might be held with the Fermi level between r²SCAN's band edge and HSE06's. One of the runs for O on Pb (2−) gave no usable energy, so a cheaper form may have been missed. A hole or an electron in a wide orbital that is made of a band's own states is taken to move with that band's edge from r²SCAN to HSE06. The formation energies above include that change, which is 0.52 eV for O on Pb (−, spin 1/2)."]}, "run_times": {"this_property": ["Our DFT code, r²SCAN single point (37 atoms, 24 k-points): 6 s on 16 vCPUs (AMD EPYC).", "Our DFT code, HSE06 single point with band energies (37 atoms, 18 k-points, bands at 3 k-points): 3.5 min on 16 vCPUs (AMD EPYC).", "Our DFT code, r²SCAN single point with band energies (37 atoms, 48 k-points, bands at 4 k-points): 16 s on 16 vCPUs (AMD EPYC).", "Our DFT code, r²SCAN DFPT Γ-point phonons, permittivity and Born charges with their ground state (37 atoms, 24 k-points, further k-points of its own for the field's response): 2.1 min on 16 vCPUs (Intel Xeon).", "pydefect, finite-size charge corrections, 179 runs: 2 to 8 s each on 4 vCPUs, summing to 7.5 min.", "Our DFT code, r²SCAN DFPT permittivity and Born charges with their ground state (37 atoms, 24 k-points, further k-points of its own for the field's response): 33 s on 16 vCPUs (Intel Xeon).", "Our DFT code, RPA@r²SCAN dielectric matrix at one q-point with its ground state (37 atoms, 4 k-points, 1,920 empty bands, 150 eV screening cutoff): 1.9 min on 16 vCPUs (AMD EPYC).", "Our DFT code, DD-RSH-CAM single point (37 atoms, 18 k-points): 3.4 min on 16 vCPUs (Intel Xeon).", "Our DFT code, DD-RSH-CAM's screened stand-in single point with band energies (37 atoms, 18 k-points, bands at 3 k-points): 4.1 min on 16 vCPUs (Intel Xeon).", "Its runs, timed or not, include those on the perfect crystal, and any on an element, but not those behind its hull of competing phases."]}}